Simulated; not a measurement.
{"formula": "Ba6Zn2P", "space_group": "P2_1/c", "property": "electric field gradients and quadrupole couplings", "method": {"name": "r²SCAN", "program": "dft", "known_error": "In our tests on 74 crystals, none a known magnet or with a U, 83 quadrupole couplings lay typically 10% from the measured ones, but small ones can be far off, and in four salts with nearly degenerate d orbitals Fe's Mössbauer splittings were mostly 1.6 to 3 times too large."}, "notes": ["The gradients are those of the magnetic state, whose order, uneven filling of the orbitals or slight distortion can give a site a gradient or an asymmetry that the structure's symmetry forbids."], "caution": "Some of these results are doubtful; see the notes after them.", "values": {"sites": null}, "structure": {"cell": {"a": 7.983, "b": 8.819, "c": 14.319, "beta": 122.48}, "sites": [["Ba", "4e", 0.1064, 0.0437, 0.2422], ["Ba", "4e", 0.2406, 0.6943, 0.0675], ["Ba", "4e", 0.381, 0.1853, 0.0669], ["Zn", "4e", 0.3031, 0.0966, 0.7544], ["P", "2a", 0, 0, 0]], "relaxed_in": "r²SCAN", "starting_structure": "a calculated one from the Alexandria database"}, "ground_state": {"method": "r²SCAN", "program": "dft", "energy_above_hull_meV_per_atom": 59, "magnetic_order": "ferrimagnetic"}, "notes_on_the_results": {"notes": ["The gradients are for atoms at rest. Vzz is the tensor's principal value of largest size, in 10²¹ V/m², and η its asymmetry. C_Q is the size of eQVzz/h, for ⁶⁷Zn, which has spin 5/2 and Q = +122 mb (Stone, IAEA, INDC(NDS)-0833, 2021). A site's number counts its element's sites in the structure's order. None is given as a value, since a gradient at Zn didn't settle.", "The gradient at Zn didn't settle, since its Vzz of about −1.85 changes by 1.23 on a coarser mesh of k-points.", "Vzz at other sites: Ba1 −9.54, Ba2 −11.7, Ba3 −10.5 to −9.8, P −0.68.", "At another element's site that isn't called unsure, a coarser mesh of k-points may change the gradient by up to a quarter, or by 0.04 × 10²¹ V/m² where it is small.", "The remaining notes are on the crystal's structure and ground state.", "Only some starts reach its moments, and DFT often gives such a metal moments that the real one lacks, so this one's may not be real.", "In its magnetic order, a distortion shifts atoms by up to 0.02 Å, which is averaged out in the structure that is given."]}, "run_times": {"this_property": ["r²SCAN single point with electric field gradients, with its SCF unconverged, 2 runs (18 atoms, 252 k-points, spin-polarised): 18 to 25 min each on 16 vCPUs (AMD EPYC).", "r²SCAN single point with electric field gradients (18 atoms, 252 k-points, spin-polarised): 22 min on 32 vCPUs (AMD EPYC).", "r²SCAN single point with electric field gradients (18 atoms, 120 k-points, spin-polarised): 41 min on 16 vCPUs (AMD EPYC).", "Together these used 34 vCPU-hours."]}}